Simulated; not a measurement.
{"formula": "GaAl3N4", "space_group": "Pm", "property": "orbital make-up of the electronic states", "method": {"name": "r²SCAN, with Löwdin's projections of the states", "program": "our DFT code", "known_error": "In our tests on 61 crystals, our DFT code and VASP agreed within 0.05 eV on a centre and 1 point on a share nine times in ten, but another choice of orbitals often changes a share by 10 to 60% of itself, and typically moves a centre by 0.1 eV, or by 0.3 for an early metal's d and 0.7 for a metal's p."}, "notes": ["Our DFT code projects the states on free atoms' orbitals, made orthogonal by Löwdin's method, and our own script averages over energy, so counts and shares are approximate.", "A shell's centre is the mean energy of the middle 80% of its filled states, over all its element's atoms, and its marks are the means around their 10% and 90% points. Its count includes its share of the bonds, so a formally empty shell has one too.", "What a shell has below the lowest energy that is counted, as in the 2s bands of N, O and F, is left out, so its count can be short.", "Energies are from the valence-band top, and states are counted down to −12 eV, or −17 for Ga 4s. A shell may have gaps between its marks, so its centre is a mean and needn't be a level. Weight in a distant band can pull a mark far out, and the centre too.", "The shares of the highest filled and the lowest empty state are means over any states that are degenerate with them. Those within 0.3 eV can differ, since a flatter band nearby can outweigh that state.", "The remaining notes are on the crystal's structure and ground state.", "The gap in r²SCAN is typically 20 to 30% too narrow, by our tests."], "caution": "Some of these results are doubtful; see the notes after them.", "structure": {"cell": {"a": 5.038, "b": 3.125, "c": 5.411, "beta": 90.04}, "sites": [["Ga", "1a", 0, 0, 0], ["Al", "1a", 0.4985, 0, 0.3346], ["Al", "1b", 0.4988, 0.5, 0.8313], ["Al", "1b", 0.9992, 0.5, 0.4989], ["N", "1a", 0.3888, 0, 0.9999], ["N", "1a", 0.8761, 0, 0.3403], ["N", "1b", 0.3768, 0.5, 0.4991], ["N", "1b", 0.8741, 0.5, 0.8255]], "relaxed_in": "r²SCAN", "starting_structure": "a calculated one from the Materials Project"}, "values": {"filled_shells": {"Ga 4s": {"electrons_per_atom": 0.7, "centre_eV": -6.9, "lower_mark_eV": -15.1, "upper_mark_eV": -2.9}, "Ga 4p": {"electrons_per_atom": 0.9, "centre_eV": -2.86, "lower_mark_eV": -5.3, "upper_mark_eV": -0.9}, "Al 3p": {"electrons_per_atom": 0.8, "centre_eV": -3.02, "lower_mark_eV": -5.4, "upper_mark_eV": -1.1}, "N 2p": {"electrons_per_atom": 4.5, "centre_eV": -2.39, "lower_mark_eV": -5.1, "upper_mark_eV": -0.7}}, "shares_within_0.3_eV_of_the_valence_band_top_percent": {"N 2p": 93, "Ga 4p": 2, "Al 3p": 1, "the rest": 3}, "shares_within_0.3_eV_of_the_conduction_band_bottom_percent": {"Ga 4s": 20, "N 2p": 6, "Al 3p": 3, "Ga 4p": 2, "the rest": 69}, "shares_of_the_highest_filled_state_percent": {"N 2p": 94, "Ga 4p": 2, "the rest": 4}, "shares_of_the_lowest_empty_state_percent": {"Ga 4s": 21, "N 2p": 2, "Al 3p": 1, "the rest": 76}}, "ground_state": {"method": "r²SCAN", "program": "our DFT code", "energy_above_hull_meV_per_atom": 4, "magnetic_order": "none"}, "notes_on_the_results": {"notes": ["The rest of the states lies in shells that aren't named, such as most elements' outer s, or in no orbital, as between the atoms. At the conduction-band bottom it is so large that the named shells are a poor description."]}, "run_times": {"this_property": ["Our DFT code, r²SCAN single point with density of states (8 atoms, 200 k-points, 1,980-point k-mesh for the density of states): 14 s on 16 vCPUs (AMD EPYC)."]}}